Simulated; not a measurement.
{"formula": "MnRhIr2", "space_group": "P4/mmm", "property": "magnetic ground state among collinear orders", "method": {"name": "r²SCAN", "program": "dft", "known_error": "On metals of V to Ni other than oxides and halides in our tests, it told rightly whether a magnet has a net moment or is an antiferromagnet in 82 of 96, made strong magnets' net moments 14% too large on average, and gave moments to 13 of 22 that have no magnetic order. Its competing phases and elements may have used any of our builds. Put on one zero, their energies agreed within 0.13 meV per atom in nine of ten, but about one magnetic run in fifty ended in another state."}, "notes": ["The moments are spins alone, and a site's is that within a sphere whose radius is about 0.4 of its atom's shortest bond.", "The values with spin–orbit coupling rest on a further run, with no atom moved and the spins started along c. All the others leave it out.", "Plain r²SCAN's moments in the antiferromagnetic metals that we tested were about right where the measured ones are large, but 1 to 2 μB too high where those are about 2 μB or less. Plain r²SCAN also gives moments, small or large, to many metals that have no magnetic order."], "caution": "Some of these results are doubtful; see the notes after them.", "structure": {"cell": {"a": 3.812, "c": 3.81}, "sites": [["Mn", "1a", 0, 0, 0], ["Rh", "1c", 0.5, 0.5, 0], ["Ir", "2e", 0, 0.5, 0.5]], "relaxed_in": "r²SCAN", "starting_structure": "a calculated one from the Open Quantum Materials Database"}, "values": {"magnetic_order": "antiferromagnetic", "kind_of_order_is_decided_in_this_method": true, "net_moment_μB_per_formula_unit": 0.0, "site_moments_μB": {"Mn": [3.51, -3.51]}, "with_spin_orbit": {"sizes_of_spin_moments_μB": {"Mn": 3.52}}, "without_it_on_the_same_k_points": {"sizes_of_spin_moments_μB": {"Mn": 3.53}}, "list_of_orders": [{"order": "the ground state's order (spins opposed in none of the Mn–Mn pairs at 3.79 Å and half at 3.81 Å)", "energy_meV_per_magnetic_atom": -52}, {"order": "spins opposed in all of the Mn–Mn pairs at 3.79 Å and none at 3.81 Å", "energy_meV_per_magnetic_atom": -31}, {"order": "parallel spins", "energy_meV_per_magnetic_atom": 0}, {"order": "spins opposed in all of the Mn–Mn pairs at 3.79 Å and half at 3.81 Å", "energy_meV_per_magnetic_atom": 46}]}, "ground_state": {"method": "r²SCAN", "program": "dft", "energy_above_hull_meV_per_atom": 21}, "notes_on_the_results": {"notes": ["By their coarse meshes of k-points, the list's energies can be several meV off.", "Spins are opposed in 1/3 of the Mn–Mn pairs at 3.81 Å and in 2/3 at 5.39 Å. The spins form alternating (100) layers, 3.8 Å apart.", "This is the lowest state found from seven collinear starts. The list's distances and energies, per Mn, are from rougher runs with fewer k-points, on the structure relaxed from parallel spins. With the two compared states relaxed and with the full k-points, this state lies 54 meV per Mn below parallel spins. The list leaves out further states, from +70 up.", "In its magnetic order, a distortion strains the crystal by up to 0.3%, which is averaged out in the structure that is given."]}}